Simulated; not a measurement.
{"formula": "SnGe4O9", "space_group": "C2", "property": "surface energy and band edges", "of": {"face": "(0 1 0)", "terminations": ["2 O, with Ge at 0.76 Å beneath it as cut", "GeO2, with O at 0.75 Å beneath it as cut"]}, "method": {"name": "r²SCAN on a slab", "program": "dft"}, "notes": ["The cut breaks 6.4 Ge–O (1.85 Å) bonds per nm², for the two new faces together.", "The slab's two sides differ, so its energy and stress are their means, and any pair of numbers is in the order of the terminations.", "The slab is bare and stoichiometric. A learned potential (PET-OMat) chose its cut.", "The values leave out spin–orbit coupling.", "The remaining notes are on the crystal's structure and ground state.", "The gap in r²SCAN is typically 20 to 30% too narrow, by our tests."], "caution": "Some of these results are doubtful; see the notes after them.", "values": {"mean_surface_energy_J_per_m2": null, "ionisation_energy_eV": null, "electron_affinity_eV": null}, "structure": {"cell": {"a": 7.385, "b": 11.504, "c": 4.645, "beta": 114.76}, "sites": [["Sn", "2a", 0, 0, 0], ["Ge", "2a", 0, 0.708, 0], ["Ge", "2b", 0, 0.5318, 0.5], ["Ge", "4c", 0.2198, 0.3108, 0.3185], ["O", "2a", 0, 0.2709, 0], ["O", "4c", 0.1059, 0.8385, 0.8445], ["O", "4c", 0.1307, 0.5981, 0.8642], ["O", "4c", 0.1983, 0.4434, 0.4966], ["O", "4c", 0.22, 0.7045, 0.3933]], "relaxed_in": "r²SCAN", "starting_structure": "a calculated one from the Open Quantum Materials Database", "slab": {"atoms": 84, "thickness_A": 17.3, "surface_cell": {"a": 7.38, "b": 9.13, "gamma": 67.5}}}, "ground_state": {"method": "r²SCAN", "program": "dft", "energy_above_hull_meV_per_atom": 73, "magnetic_order": "none"}, "notes_on_the_results": {"notes": ["As cut, the slab has an electric field inside, from a polar cut or from charge that passes between its sides, and it wasn't relaxed. Another termination of this face needn't have one. Such a field tilts a slab's levels, and makes its energy depend on its thickness. So its figures are unreliable, and none is given as a value."], "on_the_method": {"known_error": "None applies, since it gives no value."}}, "run_times": {"this_property": ["The learned potential PET-OMat, first guess at the structure, which DFT may not use (14 atoms): 10 s on 4 vCPUs (AMD EPYC).", "The learned potential PET-OMat, screening and relaxations of candidate slabs, 5 runs (at most 128 atoms): from 1.8 min (1 face) to 9.0 min (12 faces) on 16 vCPUs, summing to 26 min.", "r²SCAN relaxation in a fixed cell, 2 runs (8 k-points, cell with vacuum): 58 s (56 atoms, 8 steps) and 96 s (84 atoms, 9 steps) on 16 vCPUs (Intel Xeon).", "r²SCAN single point, 19 runs: from 10 s (28 atoms, 48 k-points) to 19 min (168 atoms, 32 k-points, cell with vacuum) on 16 vCPUs, summing to 43 min.", "r²SCAN single point, 5 runs: from 18 s (14 atoms, 72 k-points) to 85 s (28 atoms, 45 k-points) on 4 vCPUs (Intel Xeon), summing to 3.3 min.", "r²SCAN single point with band energies (84 atoms, 10 k-points, bands at 18 k-points, cell with vacuum): 2.1 min on 16 vCPUs (Intel Xeon).", "r²SCAN single point with band energies, 2 runs (14 atoms, bands at 1 k-point): 14 s (36 k-points) and 16 s (45 k-points) on 4 vCPUs (Intel Xeon).", "HSE06 single point with band energies (14 atoms, 36 k-points, bands at 4 k-points): 20 s on 16 vCPUs (AMD EPYC).", "HSE06 single point (56 atoms, 6 k-points, cell with vacuum): 2.3 min on 16 vCPUs (Intel Xeon).", "Together these used 21 vCPU-hours.", "These runs were for 6 cuts of its faces together."]}}